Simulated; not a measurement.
{"formula": "SrCaO2", "space_group": "I4_1/amd", "property": "lattice thermal conductivity", "of": {"temperature_K": 600}, "method": {"name": "the phonons' Boltzmann equation with three-phonon, four-phonon and isotope scattering, and wave-like tunnelling between branches, on forces from r²SCAN", "program": "The DFT code, phono3py 4.13 and FourPhonon 1.3, with our own scripts for the force constants", "known_error": "In our tests near 300 K, some in PBEsol, crystals that were too anharmonic for this method or had imaginary modes came out at 0.3 to 4 times the measured value."}, "notes": ["Sr and Ca are ordered here on sites with like surroundings, over which a real sample may mix them at random. The conductivity is the ordered model's. Scattering by disorder is left out, so the disordered alloy's may be several times lower, above all where it mixes unlike masses.", "Wavevectors q are in the reciprocal axes of the conventional cell.", "The remaining notes are on the crystal's structure and ground state.", "The gap in r²SCAN is typically 20 to 30% too narrow, by our tests."], "caution": "Some of these results are doubtful; see the notes after them.", "values": {"conductivity_W_per_m_K": null}, "structure": {"origin_choice": 2, "cell": {"a": 5, "c": 9.926}, "sites": [["Sr", "4a", 0, 0.75, 0.125], ["Ca", "4b", 0, 0.25, 0.375], ["O", "8e", 0, 0.25, 0.1351]], "relaxed_in": "r²SCAN", "starting_structure": "a calculated one from the Alexandria database"}, "ground_state": {"method": "r²SCAN", "program": "dft", "energy_above_hull_meV_per_atom": 35, "magnetic_order": "none"}, "notes_on_the_results": {"notes": ["The conductivity isn't settled, since at 600 K the calculated widths of its phonons are on average 8.7% of their frequencies, and we trust this perturbation theory only up to 8%. Without four-phonon scattering, whose calculated rates are unsure once they are so high, the mean width would be 4.8%. The fitted force constants give no imaginary phonon.", "The solution itself came to 3.46 W/(m K), as a mean over directions. That and the figures below may be far off, and count as no values. In our tests, crystals that were too anharmonic mostly came out at 0.4 to 0.9 times their measured conductivities, but CuI at 4 times. The force constants were fitted to the forces in 90 randomly displaced supercells, with Born charges found by perturbation theory with r²SCAN.", "By direction, the solution came to 3.41 W/(m K) in the plane of a and b, and 3.56 along c.", "The heat capacity is 2.58 MJ/(m³ K). In displacements as large as classical thermal motion's, the cubic forces are 20% of the harmonic ones. The strongest bonds set that figure, which says little of a loosely held atom. Over all the modes, most of which carry little heat, the phonons' widths are on average 8.7% of their frequencies, and would be 4.8% without four-phonon scattering. Four-phonon collisions make 16% of the scattering of those that carry the heat.", "Half of the heat is carried by phonons below 56 cm⁻¹, and nine tenths below 193, in a spectrum that reaches 525. Half is carried by free paths of over 37 nm, in modes that hold 0.28% of the heat capacity. Half is carried by phonons that are faster than 3.7 km/s, and half by those that live longer than 6.2 ps. These medians follow whichever modes still carry the heat, so more scattering can raise them.", "By frequency, in steps of 50 cm⁻¹ from zero, the shares of the heat are 43, 34, 12, 3, 3 and 2%, with 4% above 300. By branch, counted from the lowest at each wavevector, the first 6 carry 40, 28, 17, 1, 1 and 1%, and the other 18 together 11%.", "These are the 8 modes with the largest shares of the heat on this mesh of 1,210 wavevectors, each with its number of equivalent wavevectors, its frequency, speed and lifetime, and their joint share: branch 1 at q = (1/11, 0, 0), ×4, 23 cm⁻¹, 3.7 km/s, 92 ps, 8.3%; branch 2 at q = (1/11, 0, 0), ×4, 23 cm⁻¹, 3.8 km/s, 85 ps, 7.9%; branch 1 at q = (1/11, 0, 1/5), ×8, 35 cm⁻¹, 3.8 km/s, 41 ps, 7.1%; branch 1 at q = (1/11, 1/11, 0), ×4, 33 cm⁻¹, 3.8 km/s, 57 ps, 4.6%; branch 2 at q = (0, 0, 1/5), ×2, 27 cm⁻¹, 3.9 km/s, 73 ps, 4.0%; branch 1 at q = (0, 0, 1/5), ×2, 27 cm⁻¹, 3.9 km/s, 73 ps, 4.0%; branch 3 at q = (1/11, 0, 1/5), ×8, 60 cm⁻¹, 6.4 km/s, 5.7 ps, 2.8%; branch 3 at q = (1/11, 1/11, 1/5), ×8, 71 cm⁻¹, 6.3 km/s, 5.9 ps, 2.4%. The modes nearest Γ also stand for the longer waves that the mesh misses, so their shares, and those of the lowest frequencies, depend on the mesh. The four-phonon rates are sampled at random, so the lifetime and share of a mode that is scattered mostly that way can be far off.", "It would be 22% higher without four-phonon scattering, the same with one isotope of each element, and the same by relaxation times, which treat every collision as resisting the flow. Tunnelling between modes gives 13% of it, or 0.46 W/(m K), which is left out of the shares of the heat above. Our own correction for the longest sound waves, which phono3py's mesh samples poorly, gives 16% of the conductivity. In grains of 100 nm, whose walls scatter every phonon, it is 2.31 W/(m K), or 67% as much. That includes 0.46 W/(m K) of tunnelling, which was calculated again with the walls' scattering added to the modes' widths. Of the heat in those grains, tunnelling aside, half is carried below 85 cm⁻¹ and nine tenths below 256, and the lowest three branches carry 76%. With tunnelling, the conductivity within such a grain is 2.26 W/(m K) along a, 2.26 along b and 2.41 along c. Tunnelling isn't calculated again for the mean values without four-phonon scattering and with one isotope of each element, but is held at 0.46 W/(m K).", "By the fitted force constants, the lowest optical mode at Γ is 142 cm⁻¹, moving the atoms mostly perpendicular to c, with 79% of its kinetic energy on Sr and 14% on Ca; and the lowest mode of the waves that double the cell, at q = (1/2, 0, 1/2), is 102 cm⁻¹, moving the atoms mostly along c, with 91% of its kinetic energy on Sr. A mode can be low because its atoms are heavy, so these shares needn't show which atom is held most loosely.", "At 600 K its phonons are strongly damped. Heat then also shifts their frequencies, which is left out, and can change the value by a third or more.", "A separate calculation of its harmonic spectrum, by frozen waves, found no imaginary mode at its own wavevectors.", "The remaining notes are on the crystal's structure and ground state.", "Another structure of this formula, one from Alexandria in space group R-3m, lies 6 meV per atom below the crystal."]}, "run_times": {"this_property": ["Drawing of randomly displaced supercells: 1 s on 4 vCPUs (AMD EPYC).", "r²SCAN single point, 92 runs: from 7 s (24 atoms, 2×2×2 k-mesh) to 25 s (40 atoms, 2×2×2 k-mesh) on 4 vCPUs (AMD EPYC), summing to 25 min.", "r²SCAN single point, 2 runs (40 atoms, 12 k-points): 11 to 13 s each on 16 vCPUs (AMD EPYC).", "r²SCAN DFPT permittivity and Born charges with their ground state (8 atoms, 75 k-points, further k-points of its own for the field's response): 15 s on 4 vCPUs (AMD EPYC).", "phono3py and FourPhonon, phonon Boltzmann transport with three-phonon scattering and randomly sampled four-phonon processes, after a fit of force constants to given forces (8 atoms, 1,210 three-phonon q-points): 2.6 min on 16 vCPUs (Intel Xeon).", "Together these used 2.5 vCPU-hours."]}}